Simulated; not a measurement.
{"formula": "Cr3Te2S2", "space_group": "C2/m", "property": "relaxed structure and formation energy", "method": {"name": "r²SCAN", "program": "dft", "known_error": "On magnetic metals in our tests, it missed measured formation enthalpies by 0.08 eV per atom and volumes by 2% on average. Its competing phases and elements may have used any of our builds. Put on one zero, their energies agreed within 0.13 meV per atom in nine of ten, but about one magnetic run in fifty ended in another state."}, "notes": ["A learned potential took the relaxation's first steps, and DFT finished it. No distortion of lower symmetry was looked for, except any that an order of spins or orbitals brings, so the crystal may be unstable against one.", "The values with spin–orbit coupling rest on a further run, with no atom moved and the spins started along c. All the others leave it out.", "The hull is built from a list of measured and predicted phases of these elements, in the same method. Most of those were relaxed by a learned potential and then loosely by DFT, which in a few left the potential's cell as it was.", "In our tests the cohesive energies of 22 transition metals missed by 0.4 eV per atom on average, and a compound carries its elements' errors in proportion.", "The states at the Fermi level are averaged over about 0.1 eV.", "A label such as Cr1 counts that element's sites, in the structure's order.", "Our list of phases has no other structure of this formula, so none was compared.", "Without a U, r²SCAN can turn an insulating sulfide or selenide with moments into a metal, as r²SCAN did GaV₄S₈ in our tests, though most such metals had no gap in HSE06 either.", "r²SCAN can give a metal moments that are too large, or that the real one lacks, and can choose the wrong order.", "r²SCAN's large moments on Cr made several metals' volumes over 5% too large in our tests."], "values": {"formation_energy_eV_per_atom": -0.726, "energy_above_hull_meV_per_atom": 14, "cohesive_energy_eV_per_atom": 3.71, "band_gap_eV": 0.0, "states_at_fermi_level_per_eV_per_atom": 0.31, "unenhanced_sommerfeld_coefficient_mJ_per_K2_per_mol_of_atoms": 0.74, "density_g_per_cm3": 5.23, "volume_Å3_per_atom": 21.55, "magnetic_order": "ferromagnetic", "kind_of_order_is_decided_in_this_method": true, "net_moment_μB_per_formula_unit": 10.0, "formation_energy_with_spin_orbit_eV_per_atom": -0.722, "band_gap_with_spin_orbit_eV": 0.0, "states_at_fermi_level_with_spin_orbit_per_eV_per_atom": 0.31, "dimensions_of_bonding": 3, "is_polar": false, "nearest_neighbours_Å": {"Cr–S": 2.39, "Cr–Te": 2.81}, "neighbours": {"Cr1": "2 S at 2.43 Å (180° apart) and 4 Te at 2.81 Å [CrS₂Te₄ octahedron, angles 85 to 95°]", "Cr2": "3 S (1 at 2.39 and 2 at 2.43 Å) and 3 Te (1 at 2.81 and 2 at 2.82 Å) [CrS₃Te₃ octahedron, angles 84 to 103°]", "Te": "5 Cr (3 at 2.81 and 2 at 2.82 Å)", "S": "4 Cr (1 at 2.39 and 3 at 2.43 Å)"}, "shortest_distances_of_other_pairs_Å": {"Cr–Cr": 3.21}, "lowest_mixture_of_other_formulas": [{"formula": "Cr3S4", "space_group": "C2/m", "share_of_atoms": 0.5, "formation_energy_eV_per_atom": -1.019, "structure_is_from": "the Materials Project"}, {"formula": "Cr3Te4", "space_group": "C2/m", "share_of_atoms": 0.5, "formation_energy_eV_per_atom": -0.462, "structure_is_from": "the Materials Project"}], "energy_above_that_mixture_meV_per_atom": 14}, "structure": {"cell": {"a": 13.223, "b": 3.803, "c": 6.497, "beta": 112.6}, "sites": [["Cr", "2a", 0, 0, 0], ["Cr", "4i", 0.2627, 0, 0.2233], ["Te", "4i", 0.3734, 0, 0.6893], ["S", "4i", 0.1394, 0, 0.8411]], "relaxed_in": "r²SCAN", "before_relaxation": {"source": "a calculated one from the Alexandria database", "space_group": "C2/m", "cell": {"a": 13.165, "b": 3.8, "c": 6.514, "beta": 113.52}, "sites": [["Cr", "2a", 0, 0, 0], ["Cr", "4i", 0.2635, 0, 0.2201], ["Te", "4i", 0.3727, 0, 0.69], ["S", "4i", 0.137, 0, 0.8361]]}}, "notes_on_the_results": {"notes": ["Through its 4 Te and 2 S, Cr1 shares faces with 2 Cr, edges with 2 Cr, and corners with 12 Cr (Cr–S/Te–Cr 124 to 134°). Through its 3 Te and 3 S, Cr2 shares a face with 1 Cr, edges with 6 Cr, and corners with 6 Cr (Cr–S/Te–Cr 124 to 134°).", "The formation energy is relative to antiferromagnetic bcc Cr, trigonal Te and orthorhombic S₈.", "The relaxed crystal is itself among the listed phases, one from Alexandria."]}, "run_times": {"relaxation_and_ground_state": ["The learned potential PET-OMat, first guess at the structure, which DFT may not use (7 atoms): 8 s on 4 vCPUs (Intel Xeon).", "r²SCAN single point (7 atoms, 72 k-points, spin-polarised): 11 s on 4 vCPUs (AMD EPYC).", "r²SCAN single point, 19 runs (spin-polarised): from 7 s (7 atoms, 300 k-points, light settings) to 25 s (14 atoms, 384 k-points) on 16 vCPUs (AMD EPYC), summing to 4.2 min.", "r²SCAN relaxation, 3 runs (spin-polarised): from 16 s (7 atoms, 288 k-points, 6 steps) to 36 s (14 atoms, 120 k-points, 7 steps) on 16 vCPUs (AMD EPYC), summing to 81 s.", "r²SCAN single point (14 atoms, 36 k-points, spin-polarised): 18 s on 4 vCPUs (AMD EPYC).", "r²SCAN relaxation (14 atoms, 144 k-points, spin-polarised, 6 steps): 29 s on 16 vCPUs (AMD EPYC).", "r²SCAN single point with band energies, 2 runs (7 atoms, 768 k-points, spin-polarised): 16 s (bands at 27 k-points) and 33 s (bands at 424 k-points) on 16 vCPUs (AMD EPYC).", "r²SCAN single point with density of states (7 atoms, 135 k-points, 1,080-point k-mesh for the density of states, spin-polarised): 10 s on 16 vCPUs (AMD EPYC).", "r²SCAN+SOC single point with density of states (7 atoms, 135 k-points, 1,080-point k-mesh for the density of states): 3.4 min on 16 vCPUs (Intel Xeon).", "Together these used 2.8 vCPU-hours."]}}